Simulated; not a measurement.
{"formula": "Hf2FeCoRh2Al2", "space_group": "P-4m2", "property": "magnetic moments under pressure", "method": {"name": "r²SCAN, from cells of slightly less and more volume with the shape and atoms relaxed, at 0 K", "program": "dft", "known_error": "In our tests of r²SCAN on three strongly magnetic metals, the net moment's fall with pressure was within 12% of the measured one in two of them, but three times too small in YFe₂, and in 29 crystals whose d ln m/d ln V was 1 or more, another meta-GGA found no magnetic order in half, and typically differed by a factor of two in the rest."}, "notes": ["The values leave out spin–orbit coupling.", "The remaining notes are on the crystal's structure and ground state.", "r²SCAN puts the magnetic metals Cr, Fe and Co too low in energy beside many of their compounds, so one that has been made can seem unstable, most of all where that element is among its competing phases.", "r²SCAN can give a metal moments that are too large, or that the real one lacks, and can choose the wrong order."], "values": {"log_moment_slope_with_log_volume": 1.35, "hydrostatic_bulk_modulus_GPa": 191}, "structure": {"cell": {"a": 4.343, "c": 6.15}, "sites": [["Hf", "2g", 0, 0.5, 0.2492], ["Fe", "1a", 0, 0, 0], ["Co", "1c", 0.5, 0.5, 0.5], ["Rh", "1b", 0.5, 0.5, 0], ["Rh", "1d", 0, 0, 0.5], ["Al", "2g", 0, 0.5, 0.7501]], "relaxed_in": "r²SCAN", "starting_structure": "a calculated one from the Open Quantum Materials Database"}, "ground_state": {"method": "r²SCAN", "program": "dft", "energy_above_hull_meV_per_atom": 31, "magnetic_order": "antiferromagnetic"}, "notes_on_the_results": {"notes": ["With 2% less and more volume (steps of 0.02 in ln V), and the shape and atoms relaxed, in the same magnetic order, the pressure changes by +3.98 and −3.65 GPa, which is a bulk modulus of 191 GPa. Each 1% of volume changes a by 0.33% and c by 0.34%.", "The integral of the spin density's size, which is 0.24 μB per atom, changes by −2.71% when squeezed and by +2.71% when stretched, so d ln m/d ln V is 1.35."]}, "run_times": {"this_property": ["r²SCAN relaxation in a fixed cell, 5 runs (16 atoms, 392 k-points, spin-polarised): from 39 s (2 steps) to 64 s (3 steps) on 16 vCPUs (AMD EPYC), summing to 4.2 min."]}}